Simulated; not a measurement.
{"formula": "NbRhTe2", "space_group": "P2_1/c", "property": "orbital make-up of the electronic states", "method": {"name": "r²SCAN+rVV10, with Löwdin's projections of the states", "program": "our DFT code", "known_error": "In our tests on 61 crystals, our DFT code and VASP agreed within 0.05 eV on a centre and 1 point on a share nine times in ten, but another choice of orbitals often changes a share by 10 to 60% of itself, and typically moves a centre by 0.1 eV, or by 0.3 for an early metal's d and 0.7 for a metal's p."}, "notes": ["Our DFT code projects the states on free atoms' orbitals, made orthogonal by Löwdin's method, and our own script averages over energy, so counts and shares are approximate.", "A shell's centre is the mean energy of the middle 80% of its filled states, over all its element's atoms, and its marks are the means around their 10% and 90% points. Its count includes its share of the bonds, so a formally empty shell has one too.", "Energies are from the Fermi level, and states are counted down to −12 eV, or −17 for Nb 4d, Te 5s and Te 5p. A shell may have gaps between its marks, so its centre is a mean and needn't be a level. Weight in a distant band can pull a mark far out, and the centre too.", "Densities of states are of both spins, and are converged to about 5%, except beside narrow peaks and in dips. Those at the Fermi level are averaged over about 0.1 eV, so beside a steep edge they take in its tail.", "The rest of the states lies in shells that aren't named, such as most elements' outer s, or in no orbital, as between the atoms. Most metals' empty p shells aren't projected on, so their neighbours' counts and shares take in part of that weight.", "These states are calculated without spin–orbit coupling, which would split Te 5p."], "caution": "The crystal's structure or ground state is in some doubt; see the notes after the results.", "structure": {"cell": {"a": 8.282, "b": 6.39, "c": 8.059, "beta": 115.43}, "sites": [["Rh", "4e", 0.1159, 0.1517, 0.0612], ["Nb", "4e", 0.0233, 0.527, 0.8185], ["Te", "4e", 0.2302, 0.743, 0.1525], ["Te", "4e", 0.3229, 0.2317, 0.4107]], "relaxed_in": "r²SCAN+rVV10", "starting_structure": "a calculated one from the Alexandria database"}, "values": {"filled_shells": {"Rh 4d": {"electrons_per_atom": 8.3, "centre_eV": -2.96, "lower_mark_eV": -5.0, "upper_mark_eV": -0.8}, "Nb 4d": {"electrons_per_atom": 4.2, "centre_eV": -2.62, "lower_mark_eV": -6.4, "upper_mark_eV": -0.5}, "Te 5s": {"electrons_per_atom": 1.8, "centre_eV": -11.6, "lower_mark_eV": -12.4, "upper_mark_eV": -6.7}, "Te 5p": {"electrons_per_atom": 4.1, "centre_eV": -3.38, "lower_mark_eV": -5.5, "upper_mark_eV": -0.9}}, "states_at_the_fermi_level_per_eV_per_atom": 0.32, "mean_states_per_eV_per_atom_in_ranges_from_the_fermi_level": {"−1.5 to 0 eV": 0.81, "−0.3 to 0 eV": 0.57, "0 to 0.3 eV": 0.35, "0 to 1.5 eV": 0.52}, "shares_at_the_fermi_level_percent": {"Nb 4d": 34, "Rh 4d": 33, "Te 5p": 28, "Te 5s": 1, "the rest": 4}, "states_at_the_fermi_level_per_eV_per_atom_of_its_element": {"Rh 4d": 0.43, "Nb 4d": 0.44, "Te 5s": 0.006, "Te 5p": 0.18}}, "ground_state": {"method": "r²SCAN+rVV10", "program": "our DFT code", "energy_above_hull_meV_per_atom": 35, "magnetic_order": "none"}, "notes_on_the_results": {"notes": ["Within 1.5 eV of the Fermi level the density of states, per eV and atom and averaged over about 0.1 eV, is highest (1.05) at −1.10 eV. Within 1.5 eV of the Fermi level it is lowest (0.32) at +0.05 eV.", "The remaining notes are on the crystal's structure and ground state.", "Learned potentials relaxed some other structures of this formula and put them higher, and DFT didn't calculate them, so one may still be lower."]}, "run_times": {"this_property": ["Our DFT code, r²SCAN+rVV10 single point with density of states (16 atoms, 150 k-points, 891-point k-mesh for the density of states): 2.9 min on 16 vCPUs (Intel Xeon)."]}}